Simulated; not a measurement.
{"formula": "DyAu3Al7", "space_group": "R-3c", "property": "orbital make-up of the electronic states", "method": {"name": "r²SCAN, with Löwdin's projections of the states", "program": "our DFT code", "known_error": "In our tests on 61 crystals, our DFT code and VASP agreed within 0.05 eV on a centre and 1 point on a share nine times in ten, but another choice of orbitals often changes a share by 10 to 60% of itself, and typically moves a centre by 0.1 eV, or by 0.3 for an early metal's d and 0.7 for a metal's p."}, "notes": ["Our DFT code projects the states on free atoms' orbitals, made orthogonal by Löwdin's method, and our own script averages over energy, so counts and shares are approximate.", "A shell's centre is the mean energy of the middle 80% of its filled states, over all its element's atoms, and its marks are the means around their 10% and 90% points. Its count includes its share of the bonds, so a formally empty shell has one too.", "Energies are from the Fermi level, and states are counted down to −12 eV, or −17 for Dy 5d and Al 3p. A shell may have gaps between its marks, so its centre is a mean and needn't be a level. Weight in a distant band can pull a mark far out, and the centre too.", "Densities of states are of both spins, and are converged to about 5%, except beside narrow peaks and in dips. Those at the Fermi level are averaged over about 0.1 eV, so beside a steep edge they take in its tail.", "The rest of the states lies in shells that aren't named, such as most elements' outer s, or in no orbital, as between the atoms. Most metals' empty p shells aren't projected on, so their neighbours' counts and shares take in part of that weight.", "The d shell of Dy is wide enough to take in part of the neighbours' states, so its weight in the filled states and at the Fermi level can be too high.", "These states are calculated without spin–orbit coupling, which would split Au 5d.", "The remaining notes are on the crystal's structure and ground state.", "Dy is calculated as trivalent, with its 4f electrons held in the core, so their moment and levels are left out. Its PAW file is pslibrary's, regenerated with an added f projector that was set by agreement with VASP.", "The ground state's values with spin–orbit coupling are our DFT code's without it, plus the changes that VASP finds in r²SCAN, since our DFT code can't add it with our PAW files that hold 4f electrons in the core."], "structure": {"cell": {"a": 8.048, "c": 20.946}, "sites": [["Dy", "6b", 0, 0, 0], ["Au", "18e", 0.3251, 0, 0.25], ["Al", "6a", 0, 0, 0.25], ["Al", "36f", 0.01, 0.205, 0.1371]], "relaxed_in": "r²SCAN", "starting_structure": "a measured one from the Crystallography Open Database"}, "values": {"filled_shells": {"Dy 5d": {"electrons_per_atom": 2.3, "centre_eV": -2.54, "lower_mark_eV": -7.0, "upper_mark_eV": -0.5}, "Au 5d": {"electrons_per_atom": 9.5, "centre_eV": -6.16, "lower_mark_eV": -7.1, "upper_mark_eV": -4.8}, "Al 3p": {"electrons_per_atom": 2.3, "centre_eV": -3.86, "lower_mark_eV": -8.3, "upper_mark_eV": -0.8}}, "states_at_the_fermi_level_per_eV_per_atom": 0.18, "mean_states_per_eV_per_atom_in_ranges_from_the_fermi_level": {"−1.5 to 0 eV": 0.39, "−0.3 to 0 eV": 0.22, "0 to 0.3 eV": 0.15, "0 to 1.5 eV": 0.23}, "shares_at_the_fermi_level_percent": {"Al 3p": 55, "Dy 5d": 14, "Au 5d": 5, "the rest": 25}, "states_at_the_fermi_level_per_eV_per_atom_of_its_element": {"Dy 5d": 0.28, "Au 5d": 0.035, "Al 3p": 0.16}}, "ground_state": {"method": "r²SCAN", "program": "our DFT code", "energy_above_hull_meV_per_atom": 0, "magnetic_order_without_4f_moments": "none"}, "notes_on_the_results": {"notes": ["Within 1.5 eV of the Fermi level the density of states, per eV and atom and averaged over about 0.1 eV, is highest (0.52) at −0.70 eV. It stays above half of that from −2.73 to −0.28 eV, which reaches beyond those 1.5 eV. Within 1.5 eV of the Fermi level it is lowest (0.059) at +0.65 eV."]}, "run_times": {"this_property": ["Our DFT code, r²SCAN single point with density of states (22 atoms, 6×6×6 k-mesh, 10×10×10 k-mesh for the density of states): 45 s on 16 vCPUs (AMD EPYC)."]}}